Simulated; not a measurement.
{"formula": "InAl11O17", "space_group": "P6_3/mmc", "property": "electric field gradients and quadrupole couplings", "method": {"name": "r²SCAN", "program": "dft", "known_error": "In our tests on 74 crystals, 83 quadrupole couplings of various elements lay typically 10% from the measured ones, and within 25% four times in five, though small ones can be far off."}, "notes": ["The gradients are for atoms at rest. Vzz is the tensor's principal value of largest size. A coupling is the size of eQVzz/h, for the isotope's tabulated quadrupole moment Q (Stone, IAEA, INDC(NDS)-0833, 2021). A site's number counts its element's sites in the structure's order.", "Spin–orbit coupling is left out, which can move the gradients at and beside In. In our tests it moved some heavy elements' by next to nothing, and Bi's in Bi₂Se₃ by over half.", "The remaining notes are on the crystal's structure and ground state.", "The gap in r²SCAN is typically 20 to 30% too narrow, by our tests."], "structure": {"cell": {"a": 5.597, "c": 22.855}, "sites": [["In", "2c", "1/3", "2/3", 0.25], ["Al", "2a", 0, 0, 0], ["Al", "4f", "1/3", "2/3", 0.5247], ["Al", "4f", "1/3", "2/3", 0.6752], ["Al", "12k", 0.1673, 0.3346, 0.1053], ["O", "2d", "1/3", "2/3", 0.75], ["O", "4e", 0, 0, 0.1396], ["O", "4f", "1/3", "2/3", 0.0548], ["O", "12k", 0.157, 0.314, 0.5491], ["O", "12k", 0.4985, 0.997, 0.1436]], "relaxed_in": "r²SCAN", "starting_structure": "a calculated one from the Materials Project"}, "values": {"sites": {"In": {"Vzz_1e21_V_per_m2": -4.66, "asymmetry": 0.0, "isotope": "115In", "quadrupole_coupling_size_MHz": 86.9, "highest_NQR_line_MHz": 14.5}, "Al1": {"Vzz_1e21_V_per_m2": 0.31, "asymmetry": 0.0, "Vzz_axis": "along c", "isotope": "27Al", "quadrupole_coupling_size_MHz": 1.09, "highest_NQR_line_MHz": 0.327}, "Al2": {"Vzz_1e21_V_per_m2": 0.74, "asymmetry": 0.0, "Vzz_axis": "along c (towards a neighbouring O)", "isotope": "27Al", "quadrupole_coupling_size_MHz": 2.62, "highest_NQR_line_MHz": 0.786}, "Al3": {"Vzz_1e21_V_per_m2": -2.4, "asymmetry": 0.0, "Vzz_axis": "along c (towards a neighbouring O)", "isotope": "27Al", "quadrupole_coupling_size_MHz": 8.51, "highest_NQR_line_MHz": 2.55}, "Al4": {"Vzz_1e21_V_per_m2": 1.54, "asymmetry": 0.65, "Vzz_axis": "at 73° to its shortest bond (to O)", "isotope": "27Al", "quadrupole_coupling_size_MHz": 5.45, "highest_NQR_line_MHz": 1.53}, "O1": {"Vzz_1e21_V_per_m2": 3.78, "asymmetry": 0.0, "isotope": "17O", "quadrupole_coupling_size_MHz": 2.34, "highest_NQR_line_MHz": 0.702}, "O2": {"Vzz_1e21_V_per_m2": -2.68, "asymmetry": 0.0, "isotope": "17O", "quadrupole_coupling_size_MHz": 1.66, "highest_NQR_line_MHz": 0.498}, "O3": {"Vzz_1e21_V_per_m2": 3.52, "asymmetry": 0.0, "isotope": "17O", "quadrupole_coupling_size_MHz": 2.18, "highest_NQR_line_MHz": 0.653}, "O4": {"Vzz_1e21_V_per_m2": 3.6, "asymmetry": 0.17, "isotope": "17O", "quadrupole_coupling_size_MHz": 2.23, "highest_NQR_line_MHz": 0.664}, "O5": {"Vzz_1e21_V_per_m2": -4.11, "asymmetry": 0.66, "isotope": "17O", "quadrupole_coupling_size_MHz": 2.54, "highest_NQR_line_MHz": 0.712}}}, "ground_state": {"method": "r²SCAN", "program": "dft", "energy_above_hull_meV_per_atom": 38, "magnetic_order": "none"}, "notes_on_the_results": {"notes": ["By Löwdin's projections, Al2's p orbital along the axis of Vzz holds 0.37 electrons, and the two across it 0.38 each on average; Al3's p orbital along the axis of Vzz holds 0.41 electrons, and the two across it 0.38 each on average; Al4's p orbital along the axis of Vzz holds 0.41 electrons, and the two across it 0.41 each on average. These counts move charge from anions to cations, so they compare only between sites with like neighbours, and to about 0.03 electron. In our tests an imbalance of under 0.2 electron followed the gradient poorly."]}, "run_times": {"this_property": ["r²SCAN single point with electric field gradients (58 atoms, 98 k-points): 12 s on 16 vCPUs (AMD EPYC).", "r²SCAN single point (58 atoms, 98 k-points): 22 s on 16 vCPUs (AMD EPYC).", "Together these used 9.1 vCPU-minutes."]}}